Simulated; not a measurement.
{"formula": "RbMgScTe3", "space_group": "P2_1/m", "property": "electric field gradients and quadrupole couplings", "method": {"name": "r²SCAN+rVV10", "program": "dft", "known_error": "In our tests on 74 crystals, 83 quadrupole couplings of various elements lay typically 10% from the measured ones, and within 25% four times in five, though small ones can be far off."}, "notes": ["The gradients are for atoms at rest. Vzz is the tensor's principal value of largest size. A coupling is the size of eQVzz/h, for the isotope's tabulated quadrupole moment Q (Stone, IAEA, INDC(NDS)-0833, 2021). A site's number counts its element's sites in the structure's order.", "Spin–orbit coupling is left out, which can move the gradients at and beside Te. In our tests it moved some heavy elements' by next to nothing, and Bi's in Bi₂Se₃ by over half.", "The remaining notes are on the crystal's structure and ground state.", "The gap in r²SCAN+rVV10 is typically 20 to 30% too narrow, by our tests.", "With spin–orbit coupling a gap in r²SCAN+rVV10 is usually too narrow, so it needn't be nearer the real one than the gap without."], "caution": "Some of these results are doubtful; see the notes after them.", "values": {"sites": {"Rb": {"Vzz_1e21_V_per_m2": -1.07, "asymmetry": 0.09, "isotope": "87Rb", "quadrupole_coupling_size_MHz": 3.44, "highest_NQR_line_MHz": 1.72}, "Mg": {"Vzz_1e21_V_per_m2": -0.69, "asymmetry": 0.57, "isotope": "25Mg", "quadrupole_coupling_size_MHz": 3.33, "highest_NQR_line_MHz": 0.946}, "Sc": {"Vzz_1e21_V_per_m2": 1.19, "asymmetry": 0.22, "Vzz_axis": "towards a neighbouring Te", "isotope": "45Sc", "quadrupole_coupling_size_MHz": 6.36, "highest_NQR_line_MHz": 1.36}, "Te1": {"Vzz_1e21_V_per_m2": -6.63, "asymmetry": 0.45}, "Te2": {"Vzz_1e21_V_per_m2": -2.85, "asymmetry": 0.92}, "Te3": {"Vzz_1e21_V_per_m2": 5.13, "asymmetry": 0.78}}}, "structure": {"cell": {"a": 9.478, "b": 4.365, "c": 10.617, "beta": 109.75}, "sites": [["Rb", "2e", 0.2196, 0.25, 0.2481], ["Mg", "2e", 0.0849, 0.25, 0.6139], ["Sc", "2e", 0.6687, 0.25, 0.1291], ["Te", "2e", 0.119, 0.25, 0.8777], ["Te", "2e", 0.5281, 0.25, 0.845], ["Te", "2e", 0.7749, 0.25, 0.4528]], "relaxed_in": "r²SCAN+rVV10", "starting_structure": "a calculated one from the Alexandria database"}, "ground_state": {"method": "r²SCAN+rVV10", "program": "dft", "energy_above_hull_meV_per_atom": 20, "magnetic_order": "none"}, "notes_on_the_results": {"notes": ["Where the asymmetry is near 1, Vzz's sign and axis say little."]}, "run_times": {"this_property": ["r²SCAN+rVV10 single point with electric field gradients (12 atoms, 100 k-points): 6 s on 16 vCPUs (AMD EPYC)."]}}